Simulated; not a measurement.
{"formula": "BaBeSiO4", "space_group": "Cm", "property": "dielectric response", "method": {"name": "r²SCAN perturbation theory, at 0 K", "program": "dft", "known_error": "In our tests against measurements, in r²SCAN, electronic permittivities of main-group and closed-shell compounds were typically 4% too high (65 crystals), and static ones under 20 were 4% off (85, mostly measured at room temperature)."}, "notes": ["The indices and the reflectance, at normal incidence, hold well below the gap and above the vibrations, and the polarisability is by Clausius and Mossotti's relation. A single permittivity is a mean over directions, and the single index and the reflectance follow from the mean electronic permittivity. The principal indices are listed lowest first, and the birefringence is their spread.", "Tensors have x along a and y in the plane of a and b, and a Born tensor is that of the atom at its site's listed position, with a row for each direction of the field. An element's sites are numbered in the structure's order.", "The listed frequencies are harmonic, at Γ and transverse, with each degenerate set given once. Stability away from Γ wasn't calculated.", "The static permittivity is for a cell that keeps its shape, so it leaves out any part from a piezoelectric strain.", "The remaining notes are on the crystal's structure and ground state.", "A real form can lie above another if it is made at high pressure or temperature. DFT can also misrank two forms, as r²SCAN puts rutile above anatase, and hcp Co above bcc.", "The gap in r²SCAN is typically 20 to 30% too narrow, by our tests."], "values": {"static_permittivity": 9.1, "electronic_permittivity": 2.82, "ionic_permittivity": 6.28, "refractive_index": 1.68, "principal_refractive_indices": [1.664, 1.687, 1.69], "birefringence": 0.025, "reflectance_below_the_gap": 0.064, "electronic_polarisability_Å3_per_formula_unit": 8.63, "static_permittivity_tensor": [[8.45, 0, -0.19], [0, 10.7, 0], [-0.19, 0, 8.13]], "electronic_permittivity_tensor": [[2.81, 0, 0.04], [0, 2.86, 0], [0.04, 0, 2.81]], "born_charges_e": [{"site": "Ba", "mean": 2.67, "tensor": [[2.6, 0, 0.11], [0, 2.78, 0], [0.15, 0, 2.62]]}, {"site": "Be", "mean": 1.93, "tensor": [[1.91, 0, 0.12], [0, 1.96, 0], [-0.03, 0, 1.93]]}, {"site": "Si", "mean": 3.09, "tensor": [[3.11, 0, 0.02], [0, 3.05, 0], [0.01, 0, 3.09]]}, {"site": "O1", "mean": -1.91, "tensor": [[-1.8, 0, -0.22], [0, -1.29, 0], [-0.19, 0, -2.65]]}, {"site": "O2", "mean": -1.9, "tensor": [[-2.38, 0, 0.51], [0, -1.77, 0], [0.52, 0, -1.56]]}, {"site": "O3", "mean": -1.94, "tensor": [[-1.73, 0.52, -0.27], [0.55, -2.36, 0.17], [-0.23, 0.17, -1.72]]}], "infrared_active_frequencies_cm-1": [60, 86, 127, 150, 169, 279, 395, 412, 493, 511, 515, 731, 735, 738, 939, 940, 947, 977], "permittivity_that_each_adds": [0.35, 0.89, 1.39, 1.14, 0.82, 0.04, 0.0, 0.03, 0.3, 0.25, 0.24, 0.1, 0.07, 0.09, 0.2, 0.16, 0.18, 0.03], "other_optical_frequencies_cm-1": [], "highest_polar_longitudinal_frequency_cm-1": 1064}, "structure": {"cell": {"a": 8.804, "b": 5.241, "c": 5.024, "beta": 124.39}, "sites": [["Ba", "2a", 0, 0, 0], ["Be", "2a", 0.2711, 0, 0.7694], ["Si", "2a", 0.5198, 0, 0.5183], ["O", "2a", 0.3432, 0, 0.1457], ["O", "2a", 0.452, 0, 0.7595], ["O", "4b", 0.1458, 0.2491, 0.5878]], "relaxed_in": "r²SCAN", "starting_structure": "a calculated one from the Materials Project"}, "ground_state": {"method": "r²SCAN", "program": "dft", "energy_above_hull_meV_per_atom": 8, "magnetic_order": "none"}, "notes_on_the_results": {"notes": ["Of the 6.28 that the ions add to the mean permittivity, 1.39 comes from the vibration at 127 cm⁻¹ (kinetic energy 42% Ba, 40% O and 14% Si), 1.14 from that at 150 cm⁻¹ (41% Ba, 41% O and 13% Si) and 0.89 from that at 86 cm⁻¹ (84% O and 12% Ba). The lowest vibration that adds 0.1 or more is at 60 cm⁻¹ (96% O), and adds 0.35. The polar vibrations' mean frequency, weighted by what each adds and taken over inverse squares, is 127 cm⁻¹.", "The lowest optical vibration's kinetic energy is 96% O, and the highest one's 95% O.", "The remaining notes are on the crystal's structure and ground state.", "The crystal lies 8 meV per atom above another structure of this formula, one from our own calculations in space group P6_3."]}, "run_times": {"this_property": ["r²SCAN DFPT Γ-point phonons, permittivity and Born charges with their ground state (7 atoms, 105 k-points, further k-points of its own for the field's response): 11 s on 16 vCPUs (AMD EPYC)."]}}